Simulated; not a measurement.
{"material": "amorphous C₉₀Si₁₀ at 3.299 g/cm³", "nominal_atomic_percent": {"C": 90.0, "Si": 10.0}, "how_its_cells_were_made": "Learned potentials (NEPs) cooled 6 melts of about 100 atoms (starting temperature 5300 to 6000 K) at 46 to 840 K/ps, at the stated density. Of several coolings of each, the amorphous one of lowest energy was annealed by the learned potential PET-MAD. The amorphous ones were 6 from NEP89. VASP, in r²SCAN+rVV10 without spin, then relaxed each glass's atoms at 0 K. Springs hindered gas molecules from forming while it was hot. The density is an input. So fast a quench leaves far more dangling bonds than a real film has, and the composition may really crystallise or unmix.", "cell": "Number 6 of 6. One cell's values scatter about the glass's.", "atoms_in_the_cell": {"C": 90, "Si": 10}, "structure": {"method": "A learned potential's quench, last relaxed in r²SCAN+rVV10 by our DFT code.", "cubic_cell_side_angstrom": 8.817, "positions_angstrom": {"C": [[8.36, 8.03, 7.81], [5.86, 0.41, 5.36], [5.39, 3.39, 6.57], [7.74, 1.89, 5.91], [6.11, 6.54, 0.95], [6.24, 3.17, 0.06], [2.48, 1.1, 6.73], [4.96, 3.54, 8.16], [3.45, 0.5, 5.77], [6.05, 7.58, 7.13], [6.86, 2.83, 6.76], [2.21, 2.03, 1.66], [6.47, 3.64, 3.64], [2.2, 6.13, 0.45], [2.95, 7.11, 2.53], [6.66, 4.03, 2.22], [2.85, 0.46, 8.09], [7.12, 8.67, 7.31], [7.12, 4.39, 8.59], [8.57, 1.87, 1.14], [4.3, 7.03, 5.48], [5.3, 2.34, 3.54], [7.45, 4.17, 7.05], [7.23, 1.49, 1.75], [7.37, 1.11, 3.24], [8.36, 7.25, 0.25], [4.93, 2.48, 2.05], [6.5, 0.81, 8.28], [6.61, 0.26, 0.95], [7.25, 7.61, 1.16], [0.06, 4.24, 6.82], [5.47, 4.77, 5.86], [6.88, 7.16, 4.83], [4.41, 5.05, 1.26], [0.19, 6.63, 2.49], [7.03, 2.21, 8.12], [3.99, 1.3, 8.71], [4.77, 4.98, 8.54], [5.05, 0.71, 7.83], [6.74, 6.3, 7.42], [5.76, 5.38, 1.95], [3.39, 7.87, 7.58], [1.52, 8.25, 1.06], [6.78, 5.29, 6.37], [7.27, 5.71, 5.02], [2.69, 6.49, 7.87], [8.35, 4.02, 0.53], [3.89, 3.74, 1.88], [4.32, 5.67, 6.19], [5.7, 7.69, 5.66], [0.38, 5.43, 3.27], [0.44, 4.34, 5.36], [5.44, 8.44, 3.09], [8.19, 8.69, 3.5], [1.11, 0.67, 6.43], [6.45, 7.2, 3.41], [4.78, 1.08, 6.21], [8.46, 2.58, 8.67], [8.2, 6.53, 7.77], [1.37, 4.51, 2.83], [3.67, 2.78, 8.49], [6.21, 5.61, 8.59], [3.26, 7.92, 6.07], [5.25, 8.74, 1.59], [4.84, 7.99, 8.02], [6.07, 4.91, 4.38], [2.82, 3.19, 0.92], [0.25, 1.86, 6.47], [0.87, 1.79, 1.87], [2.45, 8.43, 2.06], [5.93, 0.88, 3.83], [0.66, 2.91, 7.41], [3.9, 5.64, 7.53], [0.7, 8.79, 7.67], [8.6, 5.26, 4.56], [1.57, 0.14, 8.68], [5.58, 5.9, 3.32], [4.34, 1.14, 1.43], [7.98, 8.22, 4.97], [0.82, 6.99, 1.04], [3.5, 6.4, 1.3], [1.62, 6.18, 6.81], [7.71, 7.47, 2.61], [7.27, 0.45, 5.89], [4.2, 2.72, 4.44], [3.08, 0.96, 2.21], [6.26, 2.79, 1.48], [4.44, 2.53, 5.91], [4.85, 7.47, 0.73], [0.42, 5.6, 7.33]], "Si": [[2.69, 2.9, 6.94], [4.24, 7.13, 3.68], [1.18, 8.01, 3.42], [1.42, 4.48, 0.94], [3.18, 4.13, 3.63], [7.89, 2.59, 4.21], [2.95, 1.36, 4.11], [1.15, 2.7, 3.49], [1.32, 7.75, 5.63], [2.38, 4.81, 5.71]]}}, "density": {"method": "It's an input.", "g_per_cm3": 3.3}, "pressure": {"method": "The static pressure at that density, in r²SCAN+rVV10 by our DFT code.", "known_error": "It was within 1.5 GPa of VASP's in 19 films. It depends on the quench, and isn't a prediction of a deposited film's stress.", "caution": "Some of these results are doubtful; see the notes after them.", "gpa": 13.4, "notes_on_the_results": {"caution": ["At this density the quenched network is strongly compressed, so the values below aren't those of a film that is free of stress."]}}, "thermal_conductivity": {"method": "Calculated by the harmonic theory of Allen and Feldman, in r²SCAN+rVV10 without spin, by our plane-wave PAW DFT code. That relaxed the cell's atoms again at its volume, to 0.003 eV/Å, and found its force constants by perturbation theory, at 500 eV and the k-point (¼, ¼, ¼). They were interpolated to 4×4×4 wavevectors. The long-ranged forces of the Born charges are left out in this cell, where the filled and empty levels at that k-point, which may be a defect's, lie within 0.5 eV, and the levels there are smeared by 0.05 eV. A mode's diffusivity sums its couplings to the others by the heat flux, and we gave that sum's delta function a Gaussian's standard deviation of 2.9 meV, which is four spacings of the lower half of the modes. The modes have Bose–Einstein statistics, and the structure is frozen at every temperature. Anharmonicity, the long free paths of sound waves, any electrons' heat and a film's interfaces are left out.", "known_error": "It failed its check, and can read far too low. For 17 films of silicon nitride, silicon and carbon at room temperature, it gave a median 0.7 of the measured value, and 0.4 to 1.0 for eight in ten. It told them apart no better than one constant does. Hydrogenated silicon came out at a third of the measured value, and a bulk diamond-like carbon at under a tenth. Three carbon films read 0.8 to 1.5 at room temperature, and 0.4 to 0.9 at 100 K.", "cautions": ["Some of these results are doubtful; see the notes after them."], "at_300_k_w_per_m_k": 1.63, "along_x_y_and_z_at_300_k_w_per_m_k": [1.52, 1.64, 1.72], "by_temperature_w_per_m_k": {"100 K": 0.363, "150 K": 0.69, "200 K": 1.03, "250 K": 1.35, "300 K": 1.63, "400 K": 2.05, "500 K": 2.33, "600 K": 2.52}, "notes_on_the_results": {"cautions": ["In this cell, halving or doubling the Gaussian changes the value at 100 K by 29%."]}}, "run_times": ["r²SCAN+rVV10 relaxation, perturbation theory and Allen–Feldman sums in our DFT code (100 atoms): 313 s on 16 vCPUs (AMD EPYC)."]}